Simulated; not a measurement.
{"series": "dissociative adsorption, as the site changes (reaction: Ga(C₂H₅)₃(g) → Ga(C₂H₅)₂* + C₂H₅*; crystal: InN; face: (10-10); cover of the other sites: none)", "what_changes": "the site", "about": "These values are gathered from the members' own records, and the series may have further members that aren't given here. A pair of members is compared in the methods that have both. The methods disagree on it if two put it in opposite orders, each by more than any stated margin, and it's otherwise too close to tell if one is within that margin. Signs are counted likewise. A percentage is null where the mean size is within the margin. Agreement between methods doesn't show that they're right.", "quantities": [{"quantity": "the barrier from the lowest earlier minimum on the surface to the saddle, in eV", "methods_and_checks": ["Plane-wave PAW DFT on slabs in the DFT code, with no zero-point terms. A learned potential proposed the structures, r²SCAN+rVV10 converged them, and any other method is a single point on those. This sort of step missed our check against measurements. Against 3 measured activation energies of hydrides' and HCl's sticking on Si(001) and Ge(001), with zero-point terms added and the lowest of our mechanisms for each, r²SCAN+rVV10 was off by 0.33 eV on average (98% of their mean size), and too low in each. On the same structures the error was 0.26 eV (77%) in HSE06-D3(BJ), 0.21 eV (62%) in rev-vdW-DF2, 0.19 eV (57%) in RPBE. An apparent activation energy of sticking is only a rough measure of the saddle's energy from the gas. RPBE has no dispersion term, so can put a state that dispersion binds, as it does a large adsorbed molecule, far too high. The methods' agreement is therefore also counted without it."], "members": [{"member": "at two bonded surface atoms (bare In and bare N)", "note": "In its lowest product a fragment is also bonded to a further atom of the surface, and other members may have missed such a form. Its reaction energy is for the product in which Ga(C₂H₅)₂ goes to the In atom and C₂H₅ to the N atom, and its other values are for a path on which Ga(C₂H₅)₂ goes to the N atom and C₂H₅ to the In atom.", "r²SCAN+rVV10": 0.12, "HSE06-D3(BJ)": 0.07, "rev-vdW-DF2": 0.11, "RPBE": 0.04}, {"member": "at two top atoms that face each other across a trough (bare In and bare N)", "r²SCAN+rVV10": 0.07, "HSE06-D3(BJ)": 0.07, "rev-vdW-DF2": 0.04, "RPBE": 0.05}], "agreement": {"margin": 0.03, "all methods but RPBE": {"on_each_member's_sign": {"agree": 2, "disagree": 0}, "on_each_pair's_order": {"agree": 0, "disagree": 0, "too_close_to_tell": 1}}, "all methods": {"on_each_member's_sign": {"agree": 2, "disagree": 0}, "on_each_pair's_order": {"agree": 0, "disagree": 0, "too_close_to_tell": 1}}, "HSE06-D3(BJ) against r²SCAN+rVV10": {"on_each_member's_sign": {"agree": 2, "disagree": 0}, "on_each_pair's_order": {"agree": 0, "disagree": 0, "too_close_to_tell": 1}, "mean_difference": -0.025, "mean_absolute_difference_as_percent_of_the_mean_size": 26.3, "mean_absolute_difference_in_changes_between_members_as_percent_of_their_mean_size": 100.0}, "rev-vdW-DF2 against r²SCAN+rVV10": {"on_each_member's_sign": {"agree": 2, "disagree": 0}, "on_each_pair's_order": {"agree": 1, "disagree": 0}, "mean_difference": -0.02, "mean_absolute_difference_as_percent_of_the_mean_size": 21.1, "mean_absolute_difference_in_changes_between_members_as_percent_of_their_mean_size": 40.0}, "RPBE against r²SCAN+rVV10": {"on_each_member's_sign": {"agree": 2, "disagree": 0}, "on_each_pair's_order": {"agree": 0, "disagree": 0, "too_close_to_tell": 1}, "mean_difference": -0.05, "mean_absolute_difference_as_percent_of_the_mean_size": 52.6, "mean_absolute_difference_in_changes_between_members_as_percent_of_their_mean_size": 120.0}}}, {"quantity": "the largest rise on the whole way from the reactants to the products, any desorption included, in eV", "methods_and_checks": ["Plane-wave PAW DFT on slabs in the DFT code, with no zero-point terms. A learned potential proposed the structures, r²SCAN+rVV10 converged them, and any other method is a single point on those. This sort of step missed our check against measurements. Against 3 measured activation energies of hydrides' and HCl's sticking on Si(001) and Ge(001), with zero-point terms added and the lowest of our mechanisms for each, r²SCAN+rVV10 was off by 0.33 eV on average (98% of their mean size), and too low in each. On the same structures the error was 0.26 eV (77%) in HSE06-D3(BJ), 0.21 eV (62%) in rev-vdW-DF2, 0.19 eV (57%) in RPBE. An apparent activation energy of sticking is only a rough measure of the saddle's energy from the gas. RPBE has no dispersion term, so can put a state that dispersion binds, as it does a large adsorbed molecule, far too high. The methods' agreement is therefore also counted without it."], "members": [{"member": "at two bonded surface atoms (bare In and bare N)", "note": "In its lowest product a fragment is also bonded to a further atom of the surface, and other members may have missed such a form. Its reaction energy is for the product in which Ga(C₂H₅)₂ goes to the In atom and C₂H₅ to the N atom, and its other values are for a path on which Ga(C₂H₅)₂ goes to the N atom and C₂H₅ to the In atom.", "r²SCAN+rVV10": 0.12, "HSE06-D3(BJ)": 0.07, "rev-vdW-DF2": 0.11, "RPBE": 0.04}, {"member": "at two top atoms that face each other across a trough (bare In and bare N)", "r²SCAN+rVV10": 0.07, "HSE06-D3(BJ)": 0.07, "rev-vdW-DF2": 0.04, "RPBE": 0.05}], "agreement": {"margin": 0.03, "all methods but RPBE": {"on_each_member's_sign": {"agree": 2, "disagree": 0}, "on_each_pair's_order": {"agree": 0, "disagree": 0, "too_close_to_tell": 1}}, "all methods": {"on_each_member's_sign": {"agree": 2, "disagree": 0}, "on_each_pair's_order": {"agree": 0, "disagree": 0, "too_close_to_tell": 1}}, "HSE06-D3(BJ) against r²SCAN+rVV10": {"on_each_member's_sign": {"agree": 2, "disagree": 0}, "on_each_pair's_order": {"agree": 0, "disagree": 0, "too_close_to_tell": 1}, "mean_difference": -0.025, "mean_absolute_difference_as_percent_of_the_mean_size": 26.3, "mean_absolute_difference_in_changes_between_members_as_percent_of_their_mean_size": 100.0}, "rev-vdW-DF2 against r²SCAN+rVV10": {"on_each_member's_sign": {"agree": 2, "disagree": 0}, "on_each_pair's_order": {"agree": 1, "disagree": 0}, "mean_difference": -0.02, "mean_absolute_difference_as_percent_of_the_mean_size": 21.1, "mean_absolute_difference_in_changes_between_members_as_percent_of_their_mean_size": 40.0}, "RPBE against r²SCAN+rVV10": {"on_each_member's_sign": {"agree": 2, "disagree": 0}, "on_each_pair's_order": {"agree": 0, "disagree": 0, "too_close_to_tell": 1}, "mean_difference": -0.05, "mean_absolute_difference_as_percent_of_the_mean_size": 52.6, "mean_absolute_difference_in_changes_between_members_as_percent_of_their_mean_size": 120.0}}}, {"quantity": "the saddle's energy from the gas, in eV", "methods_and_checks": ["Plane-wave PAW DFT on slabs in the DFT code, with no zero-point terms. A learned potential proposed the structures, r²SCAN+rVV10 converged them, and any other method is a single point on those. This sort of step missed our check against measurements. Against 3 measured activation energies of hydrides' and HCl's sticking on Si(001) and Ge(001), with zero-point terms added and the lowest of our mechanisms for each, r²SCAN+rVV10 was off by 0.33 eV on average (98% of their mean size), and too low in each. On the same structures the error was 0.26 eV (77%) in HSE06-D3(BJ), 0.21 eV (62%) in rev-vdW-DF2, 0.19 eV (57%) in RPBE. An apparent activation energy of sticking is only a rough measure of the saddle's energy from the gas. RPBE has no dispersion term, so can put a state that dispersion binds, as it does a large adsorbed molecule, far too high. The methods' agreement is therefore also counted without it."], "members": [{"member": "at two bonded surface atoms (bare In and bare N)", "note": "In its lowest product a fragment is also bonded to a further atom of the surface, and other members may have missed such a form. Its reaction energy is for the product in which Ga(C₂H₅)₂ goes to the In atom and C₂H₅ to the N atom, and its other values are for a path on which Ga(C₂H₅)₂ goes to the N atom and C₂H₅ to the In atom.", "r²SCAN+rVV10": -2.13, "HSE06-D3(BJ)": -2.29, "rev-vdW-DF2": -1.67, "RPBE": -0.25}, {"member": "at two top atoms that face each other across a trough (bare In and bare N)", "r²SCAN+rVV10": -2.16, "HSE06-D3(BJ)": -2.32, "rev-vdW-DF2": -1.76, "RPBE": -0.33}], "agreement": {"margin": 0.03, "all methods but RPBE": {"on_each_member's_sign": {"agree": 2, "disagree": 0}, "on_each_pair's_order": {"agree": 0, "disagree": 0, "too_close_to_tell": 1}}, "all methods": {"on_each_member's_sign": {"agree": 2, "disagree": 0}, "on_each_pair's_order": {"agree": 0, "disagree": 0, "too_close_to_tell": 1}}, "HSE06-D3(BJ) against r²SCAN+rVV10": {"on_each_member's_sign": {"agree": 2, "disagree": 0}, "on_each_pair's_order": {"agree": 0, "disagree": 0, "too_close_to_tell": 1}, "mean_difference": -0.16, "mean_absolute_difference_as_percent_of_the_mean_size": 7.5, "mean_absolute_difference_in_changes_between_members_as_percent_of_their_mean_size": 0.0}, "rev-vdW-DF2 against r²SCAN+rVV10": {"on_each_member's_sign": {"agree": 2, "disagree": 0}, "on_each_pair's_order": {"agree": 0, "disagree": 0, "too_close_to_tell": 1}, "mean_difference": 0.43, "mean_absolute_difference_as_percent_of_the_mean_size": 20.0, "mean_absolute_difference_in_changes_between_members_as_percent_of_their_mean_size": 200.0}, "RPBE against r²SCAN+rVV10": {"on_each_member's_sign": {"agree": 2, "disagree": 0}, "on_each_pair's_order": {"agree": 0, "disagree": 0, "too_close_to_tell": 1}, "mean_difference": 1.85, "mean_absolute_difference_as_percent_of_the_mean_size": 86.5, "mean_absolute_difference_in_changes_between_members_as_percent_of_their_mean_size": 166.7}}}, {"quantity": "the adsorption energy, in eV", "methods_and_checks": ["Plane-wave PAW DFT on slabs in the DFT code, with no zero-point terms. A learned potential proposed the structures, r²SCAN+rVV10 converged them, and any other method is a single point on those. This sort of step missed our check against measurements. Against 3 measured activation energies of hydrides' and HCl's sticking on Si(001) and Ge(001), with zero-point terms added and the lowest of our mechanisms for each, r²SCAN+rVV10 was off by 0.33 eV on average (98% of their mean size), and too low in each. On the same structures the error was 0.26 eV (77%) in HSE06-D3(BJ), 0.21 eV (62%) in rev-vdW-DF2, 0.19 eV (57%) in RPBE. An apparent activation energy of sticking is only a rough measure of the saddle's energy from the gas. RPBE has no dispersion term, so can put a state that dispersion binds, as it does a large adsorbed molecule, far too high. The methods' agreement is therefore also counted without it."], "members": [{"member": "at two bonded surface atoms (bare In and bare N)", "note": "In its lowest product a fragment is also bonded to a further atom of the surface, and other members may have missed such a form. Its reaction energy is for the product in which Ga(C₂H₅)₂ goes to the In atom and C₂H₅ to the N atom, and its other values are for a path on which Ga(C₂H₅)₂ goes to the N atom and C₂H₅ to the In atom.", "r²SCAN+rVV10": -2.24, "HSE06-D3(BJ)": -2.36, "rev-vdW-DF2": -1.78, "RPBE": -0.29}, {"member": "at two top atoms that face each other across a trough (bare In and bare N)", "r²SCAN+rVV10": -2.23, "HSE06-D3(BJ)": -2.38, "rev-vdW-DF2": -1.8, "RPBE": -0.37}], "agreement": {"margin": 0.03, "all methods but RPBE": {"on_each_member's_sign": {"agree": 2, "disagree": 0}, "on_each_pair's_order": {"agree": 0, "disagree": 0, "too_close_to_tell": 1}}, "all methods": {"on_each_member's_sign": {"agree": 2, "disagree": 0}, "on_each_pair's_order": {"agree": 0, "disagree": 0, "too_close_to_tell": 1}}, "HSE06-D3(BJ) against r²SCAN+rVV10": {"on_each_member's_sign": {"agree": 2, "disagree": 0}, "on_each_pair's_order": {"agree": 0, "disagree": 0, "too_close_to_tell": 1}, "mean_difference": -0.135, "mean_absolute_difference_as_percent_of_the_mean_size": 6.0, "mean_absolute_difference_in_changes_between_members_as_percent_of_their_mean_size": null}, "rev-vdW-DF2 against r²SCAN+rVV10": {"on_each_member's_sign": {"agree": 2, "disagree": 0}, "on_each_pair's_order": {"agree": 0, "disagree": 0, "too_close_to_tell": 1}, "mean_difference": 0.445, "mean_absolute_difference_as_percent_of_the_mean_size": 19.9, "mean_absolute_difference_in_changes_between_members_as_percent_of_their_mean_size": null}, "RPBE against r²SCAN+rVV10": {"on_each_member's_sign": {"agree": 2, "disagree": 0}, "on_each_pair's_order": {"agree": 0, "disagree": 0, "too_close_to_tell": 1}, "mean_difference": 1.91, "mean_absolute_difference_as_percent_of_the_mean_size": 85.2, "mean_absolute_difference_in_changes_between_members_as_percent_of_their_mean_size": null}}}, {"quantity": "the reaction energy, in eV", "methods_and_checks": ["Plane-wave PAW DFT on slabs in the DFT code, with no zero-point terms. A learned potential proposed the structures, r²SCAN+rVV10 converged them, and any other method is a single point on those. This sort of step missed our check against measurements. Against 3 measured activation energies of hydrides' and HCl's sticking on Si(001) and Ge(001), with zero-point terms added and the lowest of our mechanisms for each, r²SCAN+rVV10 was off by 0.33 eV on average (98% of their mean size), and too low in each. On the same structures the error was 0.26 eV (77%) in HSE06-D3(BJ), 0.21 eV (62%) in rev-vdW-DF2, 0.19 eV (57%) in RPBE. An apparent activation energy of sticking is only a rough measure of the saddle's energy from the gas. RPBE has no dispersion term, so can put a state that dispersion binds, as it does a large adsorbed molecule, far too high. The methods' agreement is therefore also counted without it."], "members": [{"member": "at two bonded surface atoms (bare In and bare N)", "note": "In its lowest product a fragment is also bonded to a further atom of the surface, and other members may have missed such a form. Its reaction energy is for the product in which Ga(C₂H₅)₂ goes to the In atom and C₂H₅ to the N atom, and its other values are for a path on which Ga(C₂H₅)₂ goes to the N atom and C₂H₅ to the In atom.", "r²SCAN+rVV10": -3.63, "HSE06-D3(BJ)": -3.84, "rev-vdW-DF2": -3.35, "RPBE": -1.72}, {"member": "at two top atoms that face each other across a trough (bare In and bare N)", "r²SCAN+rVV10": -2.44, "HSE06-D3(BJ)": -2.62, "rev-vdW-DF2": -2.08, "RPBE": -0.75}], "agreement": {"margin": 0.03, "all methods but RPBE": {"on_each_member's_sign": {"agree": 2, "disagree": 0}, "on_each_pair's_order": {"agree": 1, "disagree": 0}}, "all methods": {"on_each_member's_sign": {"agree": 2, "disagree": 0}, "on_each_pair's_order": {"agree": 1, "disagree": 0}}, "HSE06-D3(BJ) against r²SCAN+rVV10": {"on_each_member's_sign": {"agree": 2, "disagree": 0}, "on_each_pair's_order": {"agree": 1, "disagree": 0}, "mean_difference": -0.195, "mean_absolute_difference_as_percent_of_the_mean_size": 6.4, "mean_absolute_difference_in_changes_between_members_as_percent_of_their_mean_size": 2.5}, "rev-vdW-DF2 against r²SCAN+rVV10": {"on_each_member's_sign": {"agree": 2, "disagree": 0}, "on_each_pair's_order": {"agree": 1, "disagree": 0}, "mean_difference": 0.32, "mean_absolute_difference_as_percent_of_the_mean_size": 10.5, "mean_absolute_difference_in_changes_between_members_as_percent_of_their_mean_size": 6.7}, "RPBE against r²SCAN+rVV10": {"on_each_member's_sign": {"agree": 2, "disagree": 0}, "on_each_pair's_order": {"agree": 1, "disagree": 0}, "mean_difference": 1.8, "mean_absolute_difference_as_percent_of_the_mean_size": 59.3, "mean_absolute_difference_in_changes_between_members_as_percent_of_their_mean_size": 18.5}}}]}